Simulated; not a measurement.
{"formula": "Y6AgIn", "space_group": "I4/mmm", "property": "relaxed structure and formation energy", "method": {"name": "r²SCAN", "program": "dft", "known_error": "On alloys and other crystals with few anions or none in our tests, it missed measured formation enthalpies by 0.05 eV per atom and volumes by 1.5% on average. Its competing phases and elements may have used any of our builds. Put on one zero, their energies agreed within 0.13 meV per atom in nine of ten, but about one magnetic run in fifty ended in another state."}, "notes": ["A learned potential took the relaxation's first steps, and DFT finished it. No distortion of lower symmetry was looked for, except any that an order of spins or orbitals brings, so the crystal may be unstable against one.", "The hull is built from a list of measured and predicted phases of these elements, in the same method. Most of those were relaxed by a learned potential and then loosely by DFT, which in a few left the potential's cell as it was.", "In our tests the cohesive energies of 22 transition metals missed by 0.4 eV per atom on average, and a compound carries its elements' errors in proportion.", "The states at the Fermi level are averaged over about 0.1 eV.", "A label such as Y1 counts that element's sites, in the structure's order.", "The formation energy is relative to hcp Y (ferromagnetic in r²SCAN, unlike the real metal; the moments lower that metal by about 40 meV per Y atom), fcc Ag and tetragonal In.", "Our list of phases has no other structure of this formula, so none was compared."], "caution": "Some of these results are doubtful; see the notes after them.", "values": {"formation_energy_eV_per_atom": -0.227, "energy_above_hull_meV_per_atom": 41, "cohesive_energy_eV_per_atom": 3.98, "band_gap_eV": 0.0, "states_at_fermi_level_per_eV_per_atom": 0.53, "unenhanced_sommerfeld_coefficient_mJ_per_K2_per_mol_of_atoms": 1.24, "density_g_per_cm3": 5.35, "volume_Å3_per_atom": 29.36, "magnetic_order": "antiferromagnetic", "kind_of_order_is_decided_in_this_method": true, "net_moment_μB_per_formula_unit": 0.0, "dimensions_of_bonding": 3, "is_polar": false, "nearest_neighbours_Å": {"Y–Ag": 3.22, "Y–In": 3.22, "Y–Y": 3.52}, "neighbours": {"Y1": "12 Y (4 at 3.52, 4 at 3.56 and 4 at 3.77 Å)", "Y2": "2 Ag at 3.22 Å, 2 In at 3.22 Å and 9 Y at 3.52 to 3.76 Å", "Ag": "8 Y at 3.22 Å and 4 In at 3.76 Å", "In": "8 Y at 3.22 Å and 4 Ag at 3.76 Å"}, "lowest_mixture_of_other_formulas": [{"formula": "Y8AgIn3", "space_group": "P6_3mc", "share_of_atoms": 0.5, "formation_energy_eV_per_atom": -0.426, "structure_is_by_analogy": true}, {"formula": "Y2Ag", "space_group": "Pnma", "share_of_atoms": 0.25, "formation_energy_eV_per_atom": -0.221, "structure_is_by_analogy": true}, {"formula": "Y", "share_of_atoms": 0.25}], "energy_above_that_mixture_meV_per_atom": 41}, "structure": {"cell": {"a": 5.324, "c": 16.573}, "sites": [["Y", "4e", 0, 0, 0.2518], ["Y", "8g", 0, 0.5, 0.109], ["Ag", "2a", 0, 0, 0], ["In", "2b", 0, 0, 0.5]], "relaxed_in": "r²SCAN", "before_relaxation": {"source": "a calculated one from the Alexandria database", "space_group": "I4/mmm", "cell": {"a": 5.102, "c": 17.998}, "sites": [["Y", "4e", 0, 0, 0.2509], ["Y", "8g", 0, 0.5, 0.1097], ["Ag", "2a", 0, 0, 0], ["In", "2b", 0, 0, 0.5]]}}, "notes_on_the_results": {"notes": ["DFT often gives a metal weak moments that the real one lacks, so this one's may not be real."]}, "run_times": {"relaxation_and_ground_state": ["The learned potential PET-MAD, first guess at the structure, which DFT may not use (8 atoms): 13 s on 4 vCPUs (AMD EPYC).", "r²SCAN single point, 33 runs (8 atoms): from 8 s (243 k-points, light settings) to 56 s (243 k-points, spin-polarised, light settings) on 4 vCPUs (AMD EPYC), summing to 18 min.", "r²SCAN single point, 13 runs (16 atoms, spin-polarised): from 13 s (196 k-points) to 64 s (128 k-points, light settings) on 16 vCPUs (AMD EPYC), summing to 6.9 min.", "r²SCAN relaxation, 3 runs (spin-polarised): from 14 s (8 atoms, 200 k-points, 5 steps) to 23 s (8 atoms, 200 k-points, 6 steps) on 16 vCPUs (AMD EPYC), summing to 59 s.", "r²SCAN single point with band energies (16 atoms, 196 k-points, bands at 78 k-points, spin-polarised): 36 s on 16 vCPUs (AMD EPYC).", "Together these used 3.5 vCPU-hours."]}}